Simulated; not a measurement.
{"formula": "CuSeO4", "space_group": "P2_1/m", "property": "altermagnetism and spin splitting", "method": {"name": "r²SCAN", "program": "dft", "known_error": "Its classing of a given order agreed with a second analysis for all 137 antiferromagnets in our tests, so it is as sure as the calculated order and structure."}, "notes": ["In the calculated order, spins are opposed in all of the Cu–Cu pairs at 3.27 Å and in none at 4.71 Å. The real crystal's pattern can be another.", "The remaining notes are on the crystal's structure and ground state.", "r²SCAN binds monovalent Cu in oxides too weakly against divalent Cu and the metal, by about 0.1 eV for each Cu atom in our test against measurement. So it makes Cu₂O unstable against CuO and Cu, though the real one is stable.", "r²SCAN can choose the wrong magnetic order, or give one to a crystal that really has none."], "caution": "The crystal's structure or ground state is in some doubt; see the notes after the results.", "structure": {"cell": {"a": 4.706, "b": 6.535, "c": 5.088, "beta": 110.8}, "sites": [["Cu", "2a", 0, 0, 0], ["Se", "2e", 0.3611, 0.25, 0.6696], ["O", "2e", 0.2841, 0.25, 0.331], ["O", "2e", 0.7467, 0.25, 0.8303], ["O", "4f", 0.2374, 0.0383, 0.7662]], "relaxed_in": "r²SCAN", "starting_structure": "a calculated one from the Materials Project"}, "values": {"is_altermagnet": false, "largest_spin_moment_within_a_sphere_μB": 0.69, "best_other_order_less_best_altermagnet_meV_per_magnetic_atom": -1.0}, "measured": ["Measured on CuO4Se (Pnma): ordered moment 0.9 μB (for Cu, give or take 0.1, at 7.2 K, by neutron diffraction, on a powder).", "Measured on CuSeO4 (Pnma): ordered moment 0.9 μB (for Cu, 7.2 K)."], "ground_state": {"method": "r²SCAN", "program": "dft", "energy_above_hull_meV_per_atom": 13, "magnetic_order": "antiferromagnetic"}, "notes_on_the_results": {"notes": ["It isn't an altermagnet, since a translation takes one spin's atoms to the other's, which makes the two spins' bands the same at every k-point. Of the orders that were searched, the best altermagnet lies 1 meV per Cu higher. That compares the best order of each sort on the structure and k-points of the search's rougher runs, and so leaves out what each gains by relaxing.", "The remaining notes are on the crystal's structure and ground state.", "The crystal's relaxation began in space group Cmcm with 12 atoms in the primitive cell, and didn't keep that symmetry.", "The crystal lies 13 meV per atom above another structure of this formula, one from the Materials Project in space group Pnma.", "Without a U, the gap in r²SCAN of a compound with moments on an open d shell can be several times too narrow."]}}